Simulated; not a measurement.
{"material": "GaN with Li on 4.17% of the cation sites and Zr on 8.33% of the cation sites, stress-free", "wanted": "its permittivity, stiffness and piezoelectric constants", "series": ["GaN with 2 Li on cation sites and 4 X on cation sites, in a cell of 48 formula units, stress-free: the element X changes", "GaN with n Li on cation sites and 2n Zr on cation sites, in a cell of 48 formula units, stress-free: the number n changes"], "method": "Plane-wave PAW DFT in our DFT code, at 0 K, in a neutral periodic cell of 48 formula units, Ga42Zr4Li2N48, with a smooth cutoff centred at 570 eV (510 in HSE06). Structures were searched with the learned potential PET-MAD, and relaxed on the forces of r²SCAN+rVV10. The cations are in one fixed quasi-random arrangement. The cell's a and c are relaxed, and it keeps its hexagonal shape. Values in r²SCAN, PBEsol, LDA and HSE06 are each relaxed again in that functional, on its own lattice. Gaps are between the last filled and the first empty level on four k-points that include Γ, after a search for lower electronic states. Optical permittivities and Born charges are by perturbation theory, on k-points that our DFT code refines. The ions' harmonic response, the stiffness and the Berry phases are by finite differences on a shifted 2×2×2 k-mesh, and in HSE06 on those four points.", "definitions": "Permittivities are relative and at fixed strain, stiffnesses are at fixed field, and piezoelectric constants are the proper ones. All are those of one domain, with no part from moving walls, hopping defects or a change of phase. Axis 3 is c, from a cation to the anion that it bonds along c, and the tensors are averaged about it. d33f = e33/C33 and e31f = e31 − e33·C13/C33 are a clamped film's, kt² = e33²/(e33² + ε₀·ε33·C33), and the sound speed is the longitudinal one at open circuit. The effective polar frequency is that at which one vibration with all the Born charges' strength would give the ions' part of the permittivity. The shifts are means along axis 3, for a field or a strain along it, and linearity is tested only there. Coordinations are Hoppe's effective ones.", "known_errors": ["Mean errors of r²SCAN+rVV10 against measurements at room temperature, with marks that were set beforehand: undoped wurtzites' stiffness, 5% on 15 values (mark 10%); undoped wurtzites' piezoelectric constants, 17% on 6 values (mark 20%); undoped wurtzites' static permittivity, 8% on 5 values (mark 15%); d33 in wurtzite alloys other than AlScN, 57% on 4 values (mark 30%), which misses; their gain in d33, 37% on 6 changes with doping (mark 50%); wurtzites' optical permittivity, 12% on 11 values (mark 10%) and 37% on 5 changes with doping (mark 50%), which misses.", "For GaN alone, the sizes were off by these amounts: static permittivity +0 to +1% (2 values); stiffness −2 to +5% (5 values); optical permittivity +1% (1 value).", "Most alloys' measured values are films' or resonators', and laboratories differ by up to about half, so that error may not all be the method's. Strained films, GaN's piezoelectric constants and hosts other than AlN, GaN and ZnO weren't checked against measurements.", "Against denser k-meshes, in three alloys, the semilocal permittivities, stiffnesses and e33 moved by 0.2% at most, and the shears' e by under 2%.", "In 8 polar cells VASP, along our DFT code's patterns of shifts, differed on average by 12.6% in the ions' part of ε33, 1.2% in e33 and 0.3% in C33.", "In 12 nitride alloys, the standard deviation between two or three quasi-random arrangements was 0 to 8% in e33, 1 to 12% in d33f and 0 to 5% in ε33."], "phases": {"wurtzite": {"static_permittivity_33": {"r²SCAN+rVV10": 11.89, "r²SCAN": 11.97, "PBEsol": 12.61, "LDA": 12.17, "HSE06": 11.61}, "static_permittivity_11": {"r²SCAN+rVV10": 10.25, "r²SCAN": 10.32, "PBEsol": 10.87, "LDA": 10.5, "HSE06": 9.95}, "optical_permittivity_33": {"r²SCAN+rVV10": 5.81, "r²SCAN": 5.79, "PBEsol": 6.34, "LDA": 6.17, "HSE06": 5.43}, "optical_permittivity_11": {"r²SCAN+rVV10": 5.63, "r²SCAN": 5.61, "PBEsol": 6.13, "LDA": 5.97, "HSE06": 5.28}, "e33_C_per_m2": {"r²SCAN+rVV10": 1.09, "r²SCAN": 1.01, "PBEsol": 1.06, "LDA": 1.14, "HSE06": 1.06}, "e31_C_per_m2": {"r²SCAN+rVV10": -0.47, "r²SCAN": -0.44, "PBEsol": -0.46, "LDA": -0.51, "HSE06": -0.44}, "e15_C_per_m2": {"r²SCAN+rVV10": -0.31, "r²SCAN": -0.27, "PBEsol": -0.29, "LDA": -0.32, "HSE06": -0.28}, "d33_pm_per_V": {"r²SCAN+rVV10": 4.7, "r²SCAN": 4.3, "PBEsol": 4.9, "LDA": 5.0, "HSE06": 4.5}, "d31_pm_per_V": {"r²SCAN+rVV10": -2.2, "r²SCAN": -2.0, "PBEsol": -2.3, "LDA": -2.3, "HSE06": -2.0}, "d15_pm_per_V": {"r²SCAN+rVV10": -3.6, "r²SCAN": -3.2, "PBEsol": -3.7, "LDA": -3.9, "HSE06": -3.2}, "d33f_pm_per_V": {"r²SCAN+rVV10": 3.29, "r²SCAN": 3.09, "PBEsol": 3.4, "LDA": 3.45, "HSE06": 3.22}, "e31f_C_per_m2": {"r²SCAN+rVV10": -0.82, "r²SCAN": -0.75, "PBEsol": -0.8, "LDA": -0.88, "HSE06": -0.77}, "thickness_coupling_kt2_percent": {"r²SCAN+rVV10": 3.3, "r²SCAN": 2.9, "PBEsol": 3.1, "LDA": 3.5, "HSE06": 3.2}, "C33_GPa": {"r²SCAN+rVV10": 330, "r²SCAN": 327, "PBEsol": 311, "LDA": 331, "HSE06": 328}, "C11_GPa": {"r²SCAN+rVV10": 317, "r²SCAN": 314, "PBEsol": 299, "LDA": 317, "HSE06": 320}, "C12_GPa": {"r²SCAN+rVV10": 131, "r²SCAN": 126, "PBEsol": 123, "LDA": 133, "HSE06": 127}, "C13_GPa": {"r²SCAN+rVV10": 105, "r²SCAN": 101, "PBEsol": 100, "LDA": 109, "HSE06": 103}, "C44_GPa": {"r²SCAN+rVV10": 84, "r²SCAN": 85, "PBEsol": 79, "LDA": 83, "HSE06": 88}, "sound_speed_along_c_km_per_s": {"r²SCAN+rVV10": 7.59, "r²SCAN": 7.57, "PBEsol": 7.38, "LDA": 7.52, "HSE06": 7.59}, "gap_eV": {"r²SCAN+rVV10": 1.94, "r²SCAN": 1.94, "PBEsol": 1.49, "LDA": 1.69, "HSE06": 2.8}, "lattice_constants_A": {"r²SCAN+rVV10": [3.216, 5.196], "r²SCAN": [3.223, 5.208], "PBEsol": [3.22, 5.204], "LDA": [3.19, 5.159], "HSE06": [3.224, 5.199]}, "what_explains_them_in_r²SCAN+rVV10": {"c_over_a": 1.616, "mean_u": 0.3787, "least_and_most_buckling_of_a_column_A": [0.56, 0.69], "volume_per_cation_site_A3": 23.27, "density_g_per_cm3": 5.916, "by_element": {"Ga": {"coordination": 4.0, "bond_A": 1.948, "bader_charge_e": 1.66, "born_charge_11_33_e": [2.67, 2.79], "shift_against_N_pm_per_MV_per_cm": 0.26, "shift_against_N_pm_per_percent_of_strain": 0.83}, "Zr": {"coordination": 4.0, "bond_A": 2.057, "bader_charge_e": 2.31, "born_charge_11_33_e": [3.86, 4.31], "shift_against_N_pm_per_MV_per_cm": 0.43, "shift_against_N_pm_per_percent_of_strain": 2.41}, "Li": {"coordination": 3.9, "bond_A": 2.037, "bader_charge_e": 0.88, "born_charge_11_33_e": [0.94, 1.0], "shift_against_N_pm_per_MV_per_cm": 0.21, "shift_against_N_pm_per_percent_of_strain": 1.18}, "N": {"coordination": 3.9, "bond_A": 1.959, "bader_charge_e": -1.68, "born_charge_11_33_e": [-2.69, -2.84]}}, "largest_shear_stress_that_the_held_shape_leaves_GPa": 0.5, "effective_polar_frequency_11_33_per_cm": [539, 496], "ions'_part_of_the_permittivity_33": {"linear": 6.08, "between fields of ±1 MV/cm": 6.08}, "with_the_ions_clamped": {"e33_C_per_m2": -0.9, "C33_GPa": 425}, "ions'_part_of_e33_C_per_m2": {"linear": 1.99, "between strains of ±0.5%": 1.99}}}}, "changes": {"from": "GaN, stress-free", "the wurtzite phase's static permittivity along c": {"r²SCAN+rVV10": 1.35, "r²SCAN": 1.34, "PBEsol": 1.42, "LDA": 1.47, "HSE06": 1.33, "methods_agree_on_the_sign": "yes"}, "the wurtzite phase's e33, in C/m²": {"r²SCAN+rVV10": 0.3, "r²SCAN": 0.28, "PBEsol": 0.31, "LDA": 0.33, "HSE06": 0.29, "methods_agree_on_the_sign": "yes"}, "the wurtzite phase's d33 with its plane clamped, in pm/V": {"r²SCAN+rVV10": 1.33, "r²SCAN": 1.27, "PBEsol": 1.44, "LDA": 1.47, "HSE06": 1.3, "methods_agree_on_the_sign": "yes"}, "the wurtzite phase's thickness coupling kt², in %": {"r²SCAN+rVV10": 1.7, "r²SCAN": 1.5, "PBEsol": 1.6, "LDA": 1.8, "HSE06": 1.6, "methods_agree_on_the_sign": "yes"}, "the wurtzite phase's C33, in GPa": {"r²SCAN+rVV10": -74, "r²SCAN": -72, "PBEsol": -71, "LDA": -78, "HSE06": -73, "methods_agree_on_the_sign": "yes"}}, "r²SCAN+rVV10_structure_of_the_wurtzite_phase": {"cell_A": [[9.647, 0.0, 0.0], [0.0, 11.14, 0.0], [0.0, 0.0, 10.393]], "fractional_positions": {"Ga": "0.9990 0.9981 0.0003; 0.1650 0.2492 0.9998; 0.0008 0.1617 0.2508; 0.1645 0.4154 0.2457; 0.9938 0.9985 0.5020; 0.1596 0.2502 0.5031; 0.9989 0.1648 0.7519; 0.1630 0.4163 0.7528; 0.0033 0.5044 0.9943; 0.1705 0.7472 0.9976; 0.0008 0.6740 0.2482; 0.1632 0.9149 0.2438; 0.9953 0.5027 0.5055; 0.1598 0.7515 0.5045; 0.0031 0.6710 0.7496; 0.1632 0.9120 0.7532; 0.3338 0.9975 0.0022; 0.5002 0.2467 0.0042; 0.3311 0.1687 0.2466; 0.5017 0.4149 0.2471; 0.5056 0.2472 0.4990; 0.3300 0.1634 0.7544; 0.3302 0.5052 0.0069; 0.4976 0.7477 0.0013; 0.3376 0.6766 0.2441; 0.5048 0.9115 0.2444; 0.5106 0.7496 0.5034; 0.5024 0.9111 0.7530; 0.6673 0.9973 0.9998; 0.8332 0.2469 0.9981; 0.6656 0.1602 0.2502; 0.6731 0.9975 0.5018; 0.8329 0.2475 0.5050; 0.6692 0.1611 0.7523; 0.8374 0.4170 0.7541; 0.6660 0.5057 0.0010; 0.8343 0.7500 0.0039; 0.8333 0.9115 0.2483; 0.6726 0.5071 0.5015; 0.8310 0.7479 0.4988; 0.6685 0.6753 0.7497; 0.8350 0.9148 0.7503", "Zr": "0.3333 0.9979 0.4947; 0.4982 0.4188 0.7501; 0.3297 0.5049 0.4843; 0.8331 0.4199 0.2466", "Li": "0.3312 0.6743 0.7512; 0.6654 0.6722 0.2485", "N": "0.9995 0.0003 0.1880; 0.1639 0.2498 0.1884; 0.9978 0.1649 0.4401; 0.1507 0.4119 0.4348; 0.9995 0.0018 0.6896; 0.1651 0.2486 0.6910; 0.9999 0.1657 0.9394; 0.1681 0.4154 0.9408; 0.0096 0.5068 0.1822; 0.1671 0.7514 0.1874; 0.9995 0.6642 0.4378; 0.1550 0.9152 0.4336; 0.0001 0.5002 0.6921; 0.1592 0.7550 0.6859; 0.0006 0.6681 0.9367; 0.1667 0.9169 0.9411; 0.3327 0.0018 0.1944; 0.5000 0.2471 0.1917; 0.3315 0.1774 0.4372; 0.5121 0.4124 0.4410; 0.3322 0.9988 0.6936; 0.5003 0.2400 0.6880; 0.3328 0.1662 0.9418; 0.4966 0.4153 0.9488; 0.3328 0.4996 0.2024; 0.4964 0.7544 0.1844; 0.3332 0.6835 0.4353; 0.5112 0.9158 0.4349; 0.3234 0.4924 0.6785; 0.5072 0.7535 0.6870; 0.3339 0.6638 0.9463; 0.5001 0.9177 0.9399; 0.6682 0.9986 0.1876; 0.8331 0.2407 0.1875; 0.6691 0.1641 0.4393; 0.8329 0.4145 0.4475; 0.6686 0.9992 0.6894; 0.8326 0.2502 0.6926; 0.6658 0.1660 0.9399; 0.8340 0.4162 0.9437; 0.6597 0.4943 0.1837; 0.8415 0.7526 0.1862; 0.6691 0.6653 0.4432; 0.8340 0.9152 0.4380; 0.6761 0.5039 0.6912; 0.8367 0.7513 0.6884; 0.6680 0.6682 0.9377; 0.8335 0.9170 0.9378"}}, "run_times": ["one phase's search with PET-MAD, and its r²SCAN+rVV10 relaxations in our DFT code, 2 runs (96 atoms): 143 to 200 s each on 8 vCPUs (AMD EPYC, Intel Xeon).", "r²SCAN+rVV10 relaxations and responses to fields and strains, for 1 phase, in our DFT code (96 atoms): 4,982 s on 16 vCPUs (Intel Xeon).", "the phases relaxed again in r²SCAN, in our DFT code, with steps from PET-MAD (96 atoms): 110 s on 8 vCPUs (Intel Xeon).", "r²SCAN relaxations and responses to fields and strains, for 1 phase, in our DFT code (96 atoms): 4,032 s on 16 vCPUs (Intel Xeon).", "the phases relaxed again in PBEsol, in our DFT code, with steps from PET-MAD (96 atoms): 54 s on 8 vCPUs (Intel Xeon).", "PBEsol relaxations and responses to fields and strains, for 1 phase, in our DFT code (96 atoms): 4,461 s on 16 vCPUs (Intel Xeon).", "the phases relaxed again in LDA, in our DFT code, with steps from PET-MAD (96 atoms): 64 s on 8 vCPUs (Intel Xeon).", "LDA relaxations and responses to fields and strains, for 1 phase, in our DFT code (96 atoms): 3,371 s on 16 vCPUs (Intel Xeon).", "HSE06 relaxations and responses to fields and strains, for 1 phase, in our DFT code (96 atoms): 15,416 s on 16 vCPUs (Intel Xeon)."]}